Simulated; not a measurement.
{"formula": "FePdF6", "space_group": "R-3", "property": "electronic permittivity and Born charges", "method": {"name": "HSE06 perturbation theory, with the ions held, on the structure from r²SCAN+U (U = 2.5 eV on Fe), in its magnetic order and averaged over that order's domains", "program": "dft", "known_error": "In our tests of HSE06 on 15 magnetic insulators, beside four in which it gave no value or didn't finish, the electronic permittivity was typically 6% from the measured one, and no crystal's mean error was much over 10%, except in two compounds of Eu, whose values were 20 and 51% too high, but no tested crystal had a moment on a 4d or 5d metal."}, "notes": ["The indices and the reflectance, at normal incidence, hold well below the gap and above the vibrations, and the polarisability is by Clausius and Mossotti's relation. A single permittivity is a mean over directions, and the single index and the reflectance follow from the mean electronic permittivity. The principal indices are listed lowest first, and the birefringence is their spread.", "Tensors have x along a and y in the plane of a and b, and a Born tensor is that of the atom at its site's listed position, with a row for each direction of the field.", "The structure's stability wasn't tested in HSE06.", "The remaining notes are on the crystal's structure and ground state.", "r²SCAN+U can choose the wrong magnetic order, or give one to a crystal that really has none."], "caution": "Some of these results are doubtful; see the notes after them.", "values": {"electronic_permittivity": 3.23, "refractive_index": 1.8, "principal_refractive_indices": [1.777, 1.777, 1.842], "birefringence": 0.065, "reflectance_below_the_gap": 0.081, "electronic_polarisability_Å3_per_formula_unit": 10.3, "electronic_permittivity_tensor": [[3.16, 0, 0], [0, 3.16, 0], [0, 0, 3.39]], "born_charges_e": [{"site": "Fe", "mean": 4.18, "tensor": [[4.01, 0.8, 0], [-0.8, 4.01, 0], [0, 0, 4.51]]}, {"site": "Pd", "mean": 3.22, "tensor": [[3.13, -0.43, 0], [0.43, 3.13, 0], [0, 0, 3.4]]}, {"site": "F", "mean": -1.23, "tensor": [[-1.49, -0.53, 0.86], [-0.41, -0.89, 0.46], [0.85, 0.49, -1.32]]}]}, "structure": {"cell": {"a": 5.029, "c": 13.822}, "sites": [["Fe", "3a", 0, 0, 0], ["Pd", "3b", 0, 0, 0.5], ["F", "18f", 0.0077, 0.3644, 0.7478]], "relaxed_in": "r²SCAN+U (U = 2.5 eV on Fe)", "starting_structure": "a calculated one, made by putting other elements into a structure from the Materials Project or the Crystallography Open Database and relaxing it with the learned potential PET-OMat"}, "ground_state": {"method": "r²SCAN+U", "program": "dft", "energy_above_hull_meV_per_atom": 45, "magnetic_order": "ferrimagnetic", "kind_of_order_is_decided_in_this_method": false}, "notes_on_the_results": {"notes": ["Where the gap without exact exchange is narrow or closed, as it is here, HSE06's electronic permittivity can be far off.", "The remaining notes are on the crystal's structure and ground state.", "The magnetic order is undecided, since the states that were compared may fill their orbitals differently.", "A distortion to a lower symmetry strains the crystal by up to 2.6% and shifts atoms by up to 0.08 Å, which is averaged out in the structure that is given.", "The crystal has moments on Pd, which has no U, and in our tests on such compounds the gap in r²SCAN+U was typically a third of HSE06's."]}, "run_times": {"this_property": ["HSE06 single point (8 atoms, 100 k-points, spin-polarised): 29 s on 16 vCPUs (Intel Xeon).", "HSE06 DFPT permittivity and Born charges with their ground state (8 atoms, 100 k-points, further k-points of its own for the field's response, spin-polarised): 4.2 min on 32 vCPUs (Intel Xeon).", "Together these used 2.3 vCPU-hours."]}}